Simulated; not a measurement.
{"formula": "Ta5Mn4Co", "space_group": "P4/mmm", "property": "magnetic moments under pressure", "method": {"name": "r²SCAN, from cells of slightly less and more volume with the shape and atoms relaxed, at 0 K", "program": "dft", "known_error": "In our tests of r²SCAN on three strongly magnetic metals, the net moment's fall with pressure was within 12% of the measured one in two of them, but three times too small in YFe₂, and in 29 crystals whose d ln m/d ln V was 1 or more, another meta-GGA found no magnetic order in half, and typically differed by a factor of two in the rest."}, "notes": ["The values leave out spin–orbit coupling.", "The remaining notes are on the crystal's structure and ground state.", "r²SCAN puts the magnetic metals Cr, Fe and Co too low in energy beside many of their compounds, so one that has been made can seem unstable, most of all where that element is among its competing phases.", "r²SCAN can give a metal moments that are too large, or that the real one lacks, and can choose the wrong order."], "caution": "The crystal's structure or ground state is in some doubt; see the notes after the results.", "structure": {"cell": {"a": 3.05, "c": 15.252}, "sites": [["Ta", "1a", 0, 0, 0], ["Ta", "2g", 0, 0, 0.1993], ["Ta", "2g", 0, 0, 0.3983], ["Mn", "2h", 0.5, 0.5, 0.0997], ["Mn", "2h", 0.5, 0.5, 0.2995], ["Co", "1d", 0.5, 0.5, 0.5]], "relaxed_in": "r²SCAN", "starting_structure": "a calculated one from the Alexandria database"}, "values": {"log_moment_slope_with_log_volume": 0.77, "hydrostatic_bulk_modulus_GPa": 246}, "ground_state": {"method": "r²SCAN", "program": "dft", "energy_above_hull_meV_per_atom": 15, "magnetic_order": "antiferromagnetic", "kind_of_order_is_decided_in_this_method": false}, "notes_on_the_results": {"notes": ["With 2% less and more volume (steps of 0.02 in ln V), and the shape and atoms relaxed, in the same magnetic order, the pressure changes by +5.11 and −4.72 GPa, which is a bulk modulus of 246 GPa. Each 1% of volume changes a by 0.33% and c by 0.35%.", "The integral of the spin density's size, which is 0.21 μB per atom, changes by −1.54% when squeezed and by +1.53% when stretched, so d ln m/d ln V is 0.77.", "The remaining notes are on the crystal's structure and ground state.", "The magnetic order is undecided, since the lowest states are too close to rank with confidence.", "A non-collinear magnetic order, of which none was calculated, is likely to be lower."]}, "run_times": {"this_property": ["r²SCAN relaxation in a fixed cell, 6 runs (40 atoms, 180 k-points, spin-polarised): from 87 s (1 step) to 8.1 min (3 steps) on 16 vCPUs, summing to 24 min."]}}